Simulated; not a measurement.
{"film": "amorphous In–Ga oxide (In:Ga = 2:1)", "defect": "one added H", "series": "Added H atoms in amorphous In–Ga oxide (In:Ga = 2:1), from site to site", "method": "Plane-wave PAW DFT in our DFT code, at the one k-point (¼, ¼, ¼) and at the film's own fixed lattice. r²SCAN found the structures, with the middle of a smooth cutoff at 330 eV in the searches and then at 540 eV. HSE06, DD-PBE0 and HISS are single points at those structures, at 510 eV. DD-PBE0 has 1/ε∞ = 0.259 of exact exchange, by the film's calculated ε∞, and HISS is a double range-separated hybrid. An even number of electrons was relaxed without spin, and then tested for a lower magnetic state in r²SCAN, but in the hybrids only at saddles with a narrow gap. \"HSE06, relaxed\" is no single point, but has each structure converged again in HSE06. At each charge DFT relaxed starting structures about the site, and for a full shell that stayed there a learned potential proposed more. The lowest form at the site was taken, which needn't be the lowest in the cell. Where hops were searched, it then settled, step by step, into any lower minimum that it reaches with its electrons kept, either over less than 0.2 eV or, if that minimum is no hop away, by a way no higher than its lowest hop. Values are for the settled form unless they say otherwise. H was searched throughout one sphere, of radius 3.5 Å about an O, so its forms lie at different places. At +1 it's a hydroxyl. At −1 it was searched as H⁻ on metal, and separately as a hydroxyl beside two electrons that metals trap within 4.2 Å of the H, and a level takes the lower of those in each method unless it says otherwise. That second search mostly began by drawing two metals together as the O between them made way. It had no learned potential, hops or settling, so how fast its form arises is unknown, and charge 0 wasn't started from it. A hop moves an O or H by over 1.5 Å to another site, or changes what an H is bonded to. It keeps any trapped electrons at every minimum and saddle on its way, and in r²SCAN has a barrier back of at least 0.15 eV. Its barrier is r²SCAN's highest saddle over the start, with no zero-point energy or correction for images. Where it has several, those within 0.1 eV of that one were tested too, and some lower ones, as where its prefactor is large. Its rate adds the waiting time over any of them that lengthens the wait by a quarter or more in some method. An untested one may still be the slowest. A rate is along that one way, and counts no time in any minimum but the start. A hop's end may fall further. A single hop may be undone, so these aren't the activation energies of diffusion. Climbing-image nudged elastic bands (NEBs) ran towards the likeliest neighbouring minima. A saddle was sought at each hump, and any that converged was relaxed down both sides, until saddles, or NEBs with no hump, joined the two ends, or a few rounds had run. The lowest hops found are given, with each sort of end in turn. Rates are from harmonic transition-state theory with quantum modes and no thermal expansion, times Skodje and Truhlar's tunnelling factor for a parabolic barrier. A prefactor is one saddle's rate divided by exp(−barrier/kT), so it includes the zero-point energy, which the barrier leaves out. Every method's rate has r²SCAN's prefactor, in which any other mode within 15 cm⁻¹ of zero counts as 15. The modes are the whole cell's, at the lower cutoff. Structures and charges are r²SCAN's. In, Ga and Zn count as bonded to O within 2.65, 2.35 and 2.5 Å, and to H within 2.45, 2.2 and 2.25. A bond to O is broken or made if it passes that by 0.15 Å on both sides. Coordinates are in Å from the O, the vacant site, the H or the middle of two H.", "film's_making": "The film is modelled by 8 cubic, periodic and stoichiometric cells of 180 atoms, with no surface and no hydrogen of their own. A learned potential cooled each from a melt, at 10 K/ps from 1,900 to 700 K, at no pressure. r²SCAN relaxed the cells to zero pressure, though a cube keeps a shear stress of about 1 GPa, and aged them: it put a vacancy (neutral, and +2) or a proton at each O, or a hydride beside each metal atom, relaxed, undid that and relaxed again, and kept any form that was over 0.04 eV lower with no O–O or metal–metal bond. A wider search can still find lower ones. A sputtered or ALD film isn't made so, and its structure may differ.", "known_errors": "At 34 sites r²SCAN's search was repeated with twice the effort and another seed. Of their 50 lowest barriers, 37 stayed within 0.05 eV. The rest moved by a median of 24%, and three several-fold, mostly as the defect began in another form. At the full cutoff and with opposite finite differences, 12 hops' r²SCAN prefactors moved by 0.08 of a decade (root mean square; 20%), but the harmonic approximation itself wasn't tested. Converged again in cells eight times as large, in r²SCAN at the lower cutoff, 61 barriers moved by 0.10 eV (root mean square; 12% of their mean), and most where the defect rearranges the film widely. Nine more had saddles whose filled level lay over r²SCAN's conduction edge or within 0.3 eV of it, and at least four of those ionised. Even with their electrons kept at the defect, the nine fell by 25% on average (17% in HSE06 at those structures), and two by over 75%. At the same structures, 31 r²SCAN barriers differed in VASP by 0.05 eV (root mean square; 6%). Against the RPA at the same structures, 36 barriers of defects with H were on average 12% lower in r²SCAN, and 7 to 8% in HSE06 and DD-PBE0, while HISS's scattered by 12%. For 24 of bare vacancies, the root mean square difference was 5% in HSE06 and DD-PBE0, 10% in r²SCAN and 14% in HISS. ", "lab_check": "We found no measurement of single hops in a film, or of H⁻'s, so only H⁺'s long-range diffusion was tested. For H⁺ in crystalline In₂O₃, HSE06's diffusivity at 450 °C was 6 times the measured one, within our bar of 30 times, but its activation energy was 44% (0.21 eV) too high, which misses our bar of 25%. In amorphous InGaZnO₄, HSE06's diffusivity (a geometric mean of eight cells) was off from four measured ones by a factor of 12 (from the logarithms' root mean square), within the bar of 30, being about 12 times too low at 100 °C and 19 times too high at 400. Its activation energy was 54% (0.44 eV) over the slope through those four, which misses the bar of 25%, and the other methods' were 46 to 68% over. The search was widened after the first comparison, in which HSE06 had a factor of 14 and 61%. The four are from one study, by way of a later paper's figure, of films rich in H whose ratio we took to be 1:1:1, and don't lie on one line: deuterium's slope up to 200 °C is 0.89 eV, and H's from 300 °C is 1.29. In crystalline ZnO, where we set no bar as measured slopes disagree, HSE06's diffusivity at 300 °C was about 85 times two measured ones, which traps may lower. Models of films' anneals and transistors' drift that were built on like calculations have missed their tests against measurements.", "cell": {"atoms": "In48 Ga24 O108", "side_Å": 13.19, "film's_density_g/cm³": 6.44}, "site": "cell 3, site 124, an O that was chosen at random, apart from its cell's others", "charges": [{"charge": "+1", "start": {"hydrogen_is": "a hydroxyl", "hydrogen": [{"nearest_O_Å": 1.02, "next_O_Å": 1.54, "between_those_O_Å": 2.54, "nearest_O's_metals": "In at 2.17 Å (6 O), In at 2.20 Å (6 O), In at 2.44 Å (6 O)", "Bader_charge_e": 0.63}]}, "search": "28 relaxations at neighbouring places, 28 NEBs and 35 saddles", "hops": [{"hop": "the proton moves to another O", "saddles_on_the_way": 1, "H_moves_Å": [1.63], "film's_change": {"furthest_move": "O by 0.94 Å", "move_over_0.5_Å": "2 O", "bonds_broken": "1 In–O"}, "saddle": {"its_unstable_mode_moves_most": "H", "hydrogen": [{"nearest_O_Å": 1.145, "next_O_Å": 1.33, "between_those_O_Å": 2.46, "nearest_O's_metals": "Ga at 1.98 Å (6 O), In at 2.09 Å (5 O), In at 2.31 Å (6 O)", "Bader_charge_e": 0.61}], "atoms_within_3.5_Å_of_the_moving_H_xyz": "H 0.00 0.00 0.00; O -0.12 0.07 1.14; O 0.09 0.27 -1.30; In -1.32 1.78 1.10; In 2.05 0.84 1.13; In -1.83 -0.68 -1.60; O -1.26 -2.34 -0.39; O 0.73 2.57 0.71; O -2.54 1.04 -0.50; In 0.67 2.26 -1.49; O 2.64 -1.05 0.16; Ga 0.13 -0.70 2.95; O 2.65 1.55 -0.90; O 0.52 -2.44 2.11; In 0.35 -2.97 -1.58; In 2.88 -0.30 -1.84", "imaginary_wavenumber_cm⁻¹": 747}, "end": {"hydrogen_is": "a hydroxyl", "hydrogen": [{"nearest_O_Å": 0.992, "next_O_Å": 1.77, "between_those_O_Å": 2.72, "nearest_O's_metals": "In at 2.12 Å (5 O), In at 2.23 Å (6 O)", "Bader_charge_e": 0.6}]}, "end_over_the_start_eV": {"r²SCAN": 0.67, "HSE06": 0.7, "DD-PBE0": 0.7, "HISS": 0.76, "HSE06, relaxed": 0.7}, "barrier_eV": {"r²SCAN": 0.98, "HSE06": 1.07, "DD-PBE0": 1.09, "HISS": 1.22, "HSE06, relaxed": 1.08}, "barrier's_range_across_methods": {"eV": 0.24, "percent_of_their_mean": 22}, "zero-point_change_eV": -0.12, "rates": {"100 °C": {"prefactor_THz": 120.0, "log10_of_the_rate_per_second": {"r²SCAN": 0.8, "HSE06": -0.4, "DD-PBE0": -0.6, "HISS": -2.4, "HSE06, relaxed": -0.5}, "range_in_decades": 3.2, "H's_rate_over_D's": 3.2}, "250 °C": {"prefactor_THz": 44.0, "log10_of_the_rate_per_second": {"r²SCAN": 4.2, "HSE06": 3.3, "DD-PBE0": 3.2, "HISS": 1.9, "HSE06, relaxed": 3.3}, "range_in_decades": 2.3, "H's_rate_over_D's": 2.3}, "400 °C": {"prefactor_THz": 27.0, "log10_of_the_rate_per_second": {"r²SCAN": 6.1, "HSE06": 5.4, "DD-PBE0": 5.3, "HISS": 4.3, "HSE06, relaxed": 5.4}, "range_in_decades": 1.8, "H's_rate_over_D's": 1.9}}}, {"hop": "the proton moves to another O", "saddles_on_the_way": 2, "H_moves_Å": [4.35], "film's_change": {"furthest_move": "O by 0.59 Å", "move_over_0.5_Å": "1 O"}, "saddle": {"its_unstable_mode_moves_most": "H", "hydrogen": [{"nearest_O_Å": 1.17, "next_O_Å": 1.31, "between_those_O_Å": 2.45, "nearest_O's_metals": "Ga at 1.89 Å (4 O), In at 2.16 Å (6 O), In at 2.54 Å (6 O)", "Bader_charge_e": 0.6}], "atoms_within_3.5_Å_of_the_moving_H_xyz": "H 0.00 0.00 0.00; O -1.01 0.47 -0.35; O 1.22 -0.12 0.45; In 1.16 1.72 -0.79; Ga -2.09 0.25 1.19; O -0.94 -0.19 2.51; O 1.73 0.17 -2.24; O -0.73 -2.04 -1.88; In 0.24 -2.89 -0.20; In 1.12 -0.87 2.60; In -1.74 1.09 -2.28; In 3.00 -0.87 -0.67; O 0.23 3.19 0.40; Ga 0.66 -1.26 -2.89; O 1.82 -2.41 -1.41; O -0.06 2.42 -2.52", "imaginary_wavenumber_cm⁻¹": 890}, "end": {"hydrogen_is": "a hydroxyl", "hydrogen": [{"nearest_O_Å": 1.02, "next_O_Å": 1.61, "between_those_O_Å": 2.61, "nearest_O's_metals": "Ga at 1.92 Å (4 O), In at 2.16 Å (6 O)", "Bader_charge_e": 0.63}]}, "end_over_the_start_eV": {"r²SCAN": 0.68, "HSE06": 0.76, "DD-PBE0": 0.77, "HISS": 0.89, "HSE06, relaxed": 0.77}, "barrier_eV": {"r²SCAN": 1.2, "HSE06": 1.31, "DD-PBE0": 1.33, "HISS": 1.51, "HSE06, relaxed": 1.31}, "barrier's_range_across_methods": {"eV": 0.31, "percent_of_their_mean": 24}, "zero-point_change_eV": -0.14, "other_saddles_that_slow_it": [{"over_r²SCAN's_highest_eV": {"r²SCAN": -0.1, "HSE06": -0.22, "DD-PBE0": -0.25, "HISS": -0.48}, "imaginary_wavenumber_cm⁻¹": 527, "zero-point_change_eV": -0.02, "prefactor_THz": {"100 °C": 46.0, "250 °C": 51.0, "400 °C": 55.0}}], "rates": {"100 °C": {"prefactor_THz": 580.0, "log10_of_the_rate_per_second": {"r²SCAN": -1.6, "HSE06": -2.9, "DD-PBE0": -3.1, "HISS": -5.7, "HSE06, relaxed": -3.0}, "range_in_decades": 4.0, "H's_rate_over_D's": 2.9}, "250 °C": {"prefactor_THz": 170.0, "log10_of_the_rate_per_second": {"r²SCAN": 2.6, "HSE06": 1.6, "DD-PBE0": 1.5, "HISS": -0.3, "HSE06, relaxed": 1.6}, "range_in_decades": 2.9, "H's_rate_over_D's": 2.1}, "400 °C": {"prefactor_THz": 99.0, "log10_of_the_rate_per_second": {"r²SCAN": 4.9, "HSE06": 4.2, "DD-PBE0": 4.1, "HISS": 2.7, "HSE06, relaxed": 4.1}, "range_in_decades": 2.2, "H's_rate_over_D's": 1.8}}, "notes": ["Its rates, and H's over D's (in r²SCAN), count the other saddle given too, while the barrier and the prefactor beside them are those of r²SCAN's highest alone. A height over it is from single points at both saddles, as the search left them, with spin tested only at a narrow gap. Relaxed HSE06 takes HSE06's."]}, {"hop": "the proton moves to another O", "saddles_on_the_way": 1, "H_moves_Å": [1.62], "film's_change": {"furthest_move": "O by 0.53 Å", "move_over_0.5_Å": "1 O"}, "saddle": {"its_unstable_mode_moves_most": "H", "hydrogen": [{"nearest_O_Å": 1.181, "next_O_Å": 1.38, "between_those_O_Å": 2.54, "nearest_O's_metals": "Ga at 1.91 Å (5 O), In at 2.26 Å (6 O), In at 2.34 Å (5 O)", "Bader_charge_e": 0.61}], "atoms_within_3.5_Å_of_the_moving_H_xyz": "H 0.00 0.00 0.00; O 1.16 0.18 0.11; O -1.25 -0.53 -0.25; O -0.90 1.50 1.49; Ga 1.48 -1.35 1.20; In -0.27 -1.78 -1.60; O -0.17 -1.17 2.25; In 1.13 2.15 1.20; O 0.77 -2.66 0.07; In -2.33 0.71 -1.63; O 1.10 -0.46 -2.69; O -0.60 1.71 -2.37; In 2.21 0.99 -1.83; In -2.15 -1.69 1.73; Ga -0.57 0.66 3.13; O 1.90 2.75 -0.81; O 1.41 1.17 2.97", "imaginary_wavenumber_cm⁻¹": 1006}, "end": {"hydrogen_is": "a hydroxyl", "hydrogen": [{"nearest_O_Å": 0.987, "next_O_Å": 2.1, "between_those_O_Å": 2.78, "nearest_O's_metals": "Ga at 1.93 Å (5 O), In at 2.33 Å (6 O), In at 2.36 Å (5 O)", "Bader_charge_e": 0.6}]}, "end_over_the_start_eV": {"r²SCAN": 1.27, "HSE06": 1.31, "DD-PBE0": 1.31, "HISS": 1.38, "HSE06, relaxed": 1.31}, "barrier_eV": {"r²SCAN": 1.57, "HSE06": 1.59, "DD-PBE0": 1.6, "HISS": 1.68, "HSE06, relaxed": 1.58}, "barrier's_range_across_methods": {"eV": 0.12, "percent_of_their_mean": 7}, "zero-point_change_eV": -0.1, "rates": {"100 °C": {"prefactor_THz": 270.0, "log10_of_the_rate_per_second": {"r²SCAN": -6.7, "HSE06": -7.0, "DD-PBE0": -7.2, "HISS": -8.3, "HSE06, relaxed": -7.0}, "range_in_decades": 1.6, "H's_rate_over_D's": 4.1}, "250 °C": {"prefactor_THz": 90.0, "log10_of_the_rate_per_second": {"r²SCAN": -1.2, "HSE06": -1.4, "DD-PBE0": -1.5, "HISS": -2.3, "HSE06, relaxed": -1.3}, "range_in_decades": 1.1, "H's_rate_over_D's": 2.6}, "400 °C": {"prefactor_THz": 54.0, "log10_of_the_rate_per_second": {"r²SCAN": 2.0, "HSE06": 1.8, "DD-PBE0": 1.8, "HISS": 1.1, "HSE06, relaxed": 1.9}, "range_in_decades": 0.9, "H's_rate_over_D's": 2.1}}}], "notes": ["It also shifts to and from a neighbouring place, over less than 0.2 eV and with too low a barrier back to count as a hop."]}, {"charge": "−1", "start": {"hydrogen_is": "H on metal", "hydrogen": [{"nearest_O_Å": 2.423, "its_metals": "In at 1.93 Å (5 O), In at 1.94 Å (4 O)", "Bader_charge_e": -0.5}]}, "search": "22 relaxations at neighbouring places, 12 NEBs and 19 saddles", "ionising": "It can give electrons to the conduction band, as it becomes a hydroxyl. In r²SCAN the lowest such way found has its top 1.08 eV over the start. That is only an upper bound, and has no rate, since the band lies well over its true edge at this k-point.", "hops": [{"hop": "H moves among the metals", "saddles_on_the_way": 1, "H_moves_Å": [3.93], "film's_change": {"furthest_move": "O by 1.07 Å", "move_over_0.5_Å": "4 O", "bonds_broken": "1 In–O", "bonds_made": "3 In–O"}, "saddle": {"its_unstable_mode_moves_most": "H", "hydrogen": [{"nearest_O_Å": 1.991, "its_metals": "In at 1.74 Å (5 O), In at 2.37 Å (5 O)", "Bader_charge_e": -0.32}], "atoms_within_3.5_Å_of_the_moving_H_xyz": "H 0.00 0.00 0.00; In -0.48 -0.12 -1.67; O 1.16 0.66 1.48; In -0.08 2.19 0.91; O -0.21 -2.43 -0.39; O -1.35 1.92 -0.89; O 1.29 0.94 -2.49; O -2.54 -0.92 -1.40; In -0.26 -2.62 1.73; O -2.31 -1.85 1.56; Ga 1.39 -0.19 3.11; In 1.57 -2.63 -1.53; O 1.78 -1.97 2.17; O 0.28 -1.57 -3.09", "imaginary_wavenumber_cm⁻¹": 187}, "end": {"hydrogen_is": "H on metal", "hydrogen": [{"nearest_O_Å": 2.43, "its_metals": "In at 1.88 Å (6 O), In at 1.99 Å (6 O)", "Bader_charge_e": -0.4}]}, "end_over_the_start_eV": {"r²SCAN": 0.42, "HSE06": 0.42, "DD-PBE0": 0.43, "HISS": 0.54}, "barrier_eV": {"r²SCAN": 0.95, "HSE06": 0.93, "DD-PBE0": 0.94, "HISS": 1.01, "HSE06, relaxed": 0.95}, "barrier's_range_across_methods": {"eV": 0.08, "percent_of_their_mean": 9}, "zero-point_change_eV": -0.04, "rates": {"100 °C": {"prefactor_THz": 20.0, "log10_of_the_rate_per_second": {"HSE06": 0.7, "DD-PBE0": 0.6, "HISS": -0.4, "HSE06, relaxed": 0.5}, "range_in_decades": 1.1, "H's_rate_over_D's": 1.2}, "250 °C": {"prefactor_THz": 19.0, "log10_of_the_rate_per_second": {"HSE06": 4.3, "DD-PBE0": 4.2, "HISS": 3.5, "HSE06, relaxed": 4.2}, "range_in_decades": 0.8, "H's_rate_over_D's": 1.2}, "400 °C": {"prefactor_THz": 18.0, "log10_of_the_rate_per_second": {"HSE06": 6.3, "DD-PBE0": 6.2, "HISS": 5.7, "HSE06, relaxed": 6.2}, "range_in_decades": 0.6, "H's_rate_over_D's": 1.2}}, "notes": ["At the saddle, in r²SCAN, the highest filled level lies over the conduction edge or within 0.3 eV of it, so in a larger cell the band may take its electrons.", "At the end, relaxing in HSE06 led to another structure, with a move of 0.5 Å, so that has no value."]}, {"hop": "H moves among the metals", "saddles_on_the_way": 1, "H_moves_Å": [3.2], "film's_change": {"furthest_move": "O by 1.10 Å", "move_over_0.5_Å": "6 O", "bonds_broken": "3 In–O", "bonds_made": "5 In–O"}, "saddle": {"its_unstable_mode_moves_most": "H", "hydrogen": [{"nearest_O_Å": 2.096, "its_metals": "In at 1.75 Å (4 O), In at 2.06 Å (5 O)", "Bader_charge_e": -0.4}], "atoms_within_3.5_Å_of_the_moving_H_xyz": "H 0.00 0.00 0.00; In 0.09 0.04 -1.74; In -0.89 -0.22 1.85; O 1.02 -0.97 1.55; O -2.38 -0.34 0.30; O -0.69 1.99 -1.34; Ga 0.20 2.57 0.18; O 1.25 -1.74 -1.54; O -0.77 1.89 1.67; Ga 1.37 -2.39 0.26; O 1.93 2.07 0.58; In -2.64 1.60 -0.55; O 2.03 0.79 -2.27; O -0.46 -3.16 0.49; In -2.39 -2.44 0.06", "imaginary_wavenumber_cm⁻¹": 151}, "end": {"hydrogen_is": "H on metal", "hydrogen": [{"nearest_O_Å": 2.268, "its_metals": "Ga at 1.83 Å (4 O), In at 1.89 Å (5 O), In at 2.38 Å (5 O)", "Bader_charge_e": -0.46}]}, "end_over_the_start_eV": {"r²SCAN": 0.91, "HSE06": 0.88, "DD-PBE0": 0.88, "HISS": 0.91, "HSE06, relaxed": 0.86}, "barrier_eV": {"r²SCAN": 1.2, "HSE06": 1.16, "DD-PBE0": 1.17, "HISS": 1.21, "HSE06, relaxed": 1.17}, "barrier's_range_across_methods": {"eV": 0.05, "percent_of_their_mean": 4}, "zero-point_change_eV": -0.01, "rates": {"100 °C": {"prefactor_THz": 88.0, "log10_of_the_rate_per_second": {"HSE06": -1.8, "DD-PBE0": -1.8, "HISS": -2.4, "HSE06, relaxed": -1.8}, "range_in_decades": 0.6, "H's_rate_over_D's": 1.0}, "250 °C": {"prefactor_THz": 98.0, "log10_of_the_rate_per_second": {"HSE06": 2.8, "DD-PBE0": 2.7, "HISS": 2.3, "HSE06, relaxed": 2.7}, "range_in_decades": 0.4, "H's_rate_over_D's": 1.0}, "400 °C": {"prefactor_THz": 100.0, "log10_of_the_rate_per_second": {"HSE06": 5.3, "DD-PBE0": 5.3, "HISS": 5.0, "HSE06, relaxed": 5.3}, "range_in_decades": 0.3, "H's_rate_over_D's": 1.0}}, "notes": ["At the saddle, in r²SCAN, the highest filled level lies over the conduction edge or within 0.3 eV of it, so in a larger cell the band may take its electrons."]}]}], "note_on_the_runs": "A run of rough relaxations has up to four, with the time of all and the steps of the longest.", "run_times": ["rough r²SCAN relaxations of a search, in our DFT code, 13 runs (181 atoms): 224 to 1,723 s each on 4 vCPUs (AMD EPYC, Intel Xeon).", "rough r²SCAN bands, with their saddles and descents, in our DFT code, 34 runs (181 atoms): 99 to 3,250 s each on 8 vCPUs (AMD EPYC, Intel Xeon).", "rough r²SCAN bands, with their saddles and descents, in our DFT code, 6 runs (181 atoms): 543 to 4,101 s each on 4 vCPUs (AMD EPYC, Intel Xeon).", "rough r²SCAN relaxations of a search, in our DFT code (181 atoms): 463 s on 8 vCPUs (Intel Xeon).", "r²SCAN saddle search and single point, in our DFT code, 6 runs (181 atoms): 217 to 650 s each on 8 vCPUs (AMD EPYC, Intel Xeon).", "single points in HSE06, DD-PBE0, HISS, with the search for lower states, in our DFT code, 10 runs (181 atoms): 41 to 187 s each on one H100.", "HSE06 saddle search and single point, in our DFT code, 5 runs (181 atoms): 33 to 49 s each on one H100.", "r²SCAN relaxation and single point, in our DFT code, 5 runs (181 atoms): 198 to 611 s each on 8 vCPUs (AMD EPYC, Intel Xeon).", "HSE06 relaxation and single point, in our DFT code, 5 runs (181 atoms): 25 to 26 s each on one H100.", "the whole cell's rough r²SCAN force constants, by finite differences, in our DFT code, 8 runs (181 atoms): 230 to 347 s each on one H100.", "single points in r²SCAN, HSE06, DD-PBE0, HISS, with the search for lower states, in our DFT code, 2 runs (181 atoms): 52 to 63 s each on one H100."]}